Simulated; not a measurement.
{"formula": "CsLuS2", "space_group": "R-3m", "property": "Seebeck coefficient against doping and temperature", "of": {"carriers": "electrons"}, "method": {"name": "Boltzmann equation at a constant relaxation time, on r²SCAN's bands with spin–orbit coupling and without rVV10", "program": "The DFT code and BoltzTraP2 26.3.1", "known_error": "In our only tests with gaps over 1 eV in r²SCAN, on three oxides and TiCoSb, whose gaps reach 2.2 eV, it fell short of all 14 measured coefficients, typically by a third."}, "notes": ["BoltzTraP2 interpolated the bands from 199 k-points that symmetry leaves distinct, and misses further points near the edges by about 3 meV.", "Each mass is that of one parabolic band with as many electrons and the same conductivity or Seebeck coefficient.", "The values without an axis are for grains of all orientations side by side.", "While one sign of carrier conducts, the coefficient depends on how the relaxation time changes with energy, and not on its length. The second set of values has scattering in proportion to the density of states, which in doped crystals missed measurements by more, nearly always falling short, and sometimes had the wrong sign.", "The highest power factor is sought among the dopings of 10¹⁷ to 10²¹ per cm³ that give the coefficient the carriers' own sign, and leave the Fermi level within 0.5 eV of the gap.", "Doping only moves the Fermi level in the static crystal's bands, which is crude at 10²¹ per cm³. Phonon drag and polarons are left out, and whether the crystal can be so doped or so heated isn't calculated.", "The remaining notes are on the crystal's structure and ground state.", "The gap in r²SCAN+rVV10 is typically 20 to 30% too narrow, by our tests."], "structure": {"cell": {"a": 3.97, "c": 23.994}, "sites": [["Cs", "3a", 0, 0, 0], ["Lu", "3b", 0, 0, 0.5], ["S", "6c", 0, 0, 0.2267]], "relaxed_in": "r²SCAN+rVV10", "starting_structure": "a calculated one from the Materials Project"}, "values": {"net_doping_per_cm3": [1e+18, 1e+19, 1e+20, 1e+21], "seebeck_coefficient_microvolt_per_K": {"300 K": [-506, -310, -133, -34], "600 K": [-597, -399, -209, -68], "900 K": [-650, -452, -258, -97]}, "seebeck_coefficient_with_scattering_by_density_of_states_microvolt_per_K": {"300 K": [-457, -263, -98, -19], "600 K": [-548, -351, -166, -41], "900 K": [-600, -403, -212, -62]}, "seebeck_coefficient_by_axis_microvolt_per_K": {"a": {"300 K": [-506, -310, -133, -35], "600 K": [-597, -400, -209, -68], "900 K": [-651, -453, -260, -99]}, "c": {"300 K": [-506, -310, -132, -33], "600 K": [-595, -398, -207, -65], "900 K": [-648, -450, -256, -93]}}, "conductivity_over_relaxation_time_1e18_per_ohm_m_s": {"300 K": [0.063, 0.63, 6.2, 57], "600 K": [0.061, 0.61, 6.1, 56], "900 K": [0.06, 0.6, 5.9, 56]}, "conductivity_over_relaxation_time_by_axis_1e18_per_ohm_m_s": {"a": {"300 K": [0.068, 0.68, 6.7, 62], "600 K": [0.067, 0.67, 6.6, 62], "900 K": [0.065, 0.65, 6.5, 61]}, "c": {"300 K": [0.052, 0.52, 5.1, 45], "600 K": [0.05, 0.5, 4.9, 45], "900 K": [0.048, 0.48, 4.8, 44]}}, "fermi_level_above_the_conduction_band_bottom_eV": {"300 K": [-0.09, -0.03, 0.06, 0.31], "600 K": [-0.23, -0.11, 0.03, 0.3], "900 K": [-0.39, -0.21, -0.02, 0.29]}, "conductivity_mass_in_electron_masses": {"300 K": [0.45, 0.45, 0.46, 0.5], "600 K": [0.46, 0.46, 0.47, 0.5], "900 K": [0.47, 0.47, 0.48, 0.51]}, "seebeck_mass_in_electron_masses": {"300 K": [1.1, 1.1, 1.1, 1.1], "600 K": [1.1, 1.1, 1.1, 1.2], "900 K": [1.1, 1.1, 1.1, 1.2]}, "highest_power_factor_over_relaxation_time_1e10_W_per_m_K2_s": {"300 K": 11, "600 K": 30, "900 K": 55}, "doping_at_that_power_factor_per_cm3": {"300 K": 1e+20, "600 K": 3e+20, "900 K": 5e+20}, "seebeck_coefficient_at_that_power_factor_microvolt_per_K": {"300 K": -133, "600 K": -134, "900 K": -133}, "gap_of_these_bands_eV": 2.33}, "ground_state": {"method": "r²SCAN+rVV10", "program": "dft", "energy_above_hull_meV_per_atom": 0, "magnetic_order": "none"}, "notes_on_the_results": {"notes": ["The bands have a gap of 2.33 eV, against a gap of 2.38 eV without spin–orbit coupling.", "Within 0.3 eV of their bottom, the conduction bands have minima at the zone-boundary point k = (0, 0.5, 1) (3 valleys). Here k is in the reciprocal axes of the conventional cell. Valleys with a barrier of under 15 meV between them count as one."]}, "run_times": {"this_property": ["r²SCAN single point, 2 runs (4 atoms): 7 s (100 k-points) and 7 s (432 k-points) on 4 vCPUs (AMD EPYC).", "r²SCAN single point with band energies, 2 runs (4 atoms, 100 k-points): 5 s (bands at 13 k-points) and 7 s (bands at 60 k-points) on 4 vCPUs (AMD EPYC).", "r²SCAN+SOC single point with band energies, 2 runs (4 atoms, 100 k-points): 11 s (bands at 66 k-points) and 23 s (bands at 49 k-points) on 4 vCPUs (Intel Xeon).", "r²SCAN+SOC single point with band energies (4 atoms, 100 k-points, bands at 124 k-points): 12 s on 16 vCPUs (AMD EPYC).", "BoltzTraP2, band interpolation and Boltzmann transport (4 atoms, 5 bands, 199 irreducible k-points): 5 s on 4 vCPUs (AMD EPYC).", "BoltzTraP2, band interpolation and search for valleys (4 atoms, 5 bands, 199 irreducible k-points): 3 s on 4 vCPUs (AMD EPYC).", "Together these used 7.7 vCPU-minutes."]}}